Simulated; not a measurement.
{"formula": "PtIrO4", "space_group": "Cmmm", "property": "Mössbauer parameters", "of": {"nucleus": "193Ir"}, "method": {"name": "r²SCAN", "program": "dft", "known_error": "These runs use the DFT code's usual PAW data, as the ground state did."}, "notes": ["The hyperfine field rests on the calculated magnetic order, leaves out its orbital and dipolar parts, which can be as large, and isn't given as a value. It has hardly been tested at this nucleus, and may be several times off.", "Spin–orbit coupling is left out, which can move the gradients at and beside Pt and Ir. In our tests it moved some heavy elements' by next to nothing, and Bi's in Bi₂Se₃ by over half.", "The gradients are those of the magnetic state, whose order, uneven filling of the orbitals or slight distortion can give a site a gradient or an asymmetry that the structure's symmetry forbids.", "The gradient at Ir depends on how its open d shell is filled, which spin–orbit coupling, left out here, can change. In our tests on four salts of Fe with nearly degenerate d orbitals, the splittings were mostly 1.6 to 3 times too large.", "The remaining notes are on the crystal's structure and ground state.", "Without a U, r²SCAN can turn an insulating oxide or halide with moments into a metal.", "The magnetic orders were compared without spin–orbit coupling, which is strong on Ir, and can change which is lowest.", "r²SCAN can give a metal moments that are too large, or that the real one lacks, and can choose the wrong order."], "caution": "The crystal's structure or ground state is in some doubt; see the notes after the results.", "structure": {"cell": {"a": 6.379, "b": 6.394, "c": 3.179}, "sites": [["Pt", "2a", 0, 0, 0], ["Ir", "2c", 0.5, 0, 0.5], ["O", "4h", 0.1942, 0, 0.5], ["O", "4i", 0, 0.3106, 0]], "relaxed_in": "r²SCAN", "starting_structure": "a calculated one, made by putting other elements into a structure from the Materials Project or the Crystallography Open Database and relaxing it with the learned potential PET-OMat"}, "values": {"sites": {"Ir": {"isomer_shift_mm_per_s": -0.89, "quadrupole_splitting_mm_per_s": 2.82, "Vzz_1e21_V_per_m2": 16.7, "asymmetry": 0.76, "Vzz_axis": "along b", "contact_hyperfine_field_T": null}}}, "ground_state": {"method": "r²SCAN", "program": "dft", "energy_above_hull_meV_per_atom": 29, "magnetic_order": "antiferromagnetic", "kind_of_order_is_decided_in_this_method": false}, "notes_on_the_results": {"notes": ["The parameters are for atoms at rest. Velocities are for the γ ray of 73 keV. The splitting has the sign of eQVzz, for the ground level's tabulated quadrupole moment Q of +751 mb (Stone, IAEA, INDC(NDS)-0833, 2021).", "At Ir the calculation gives a contact hyperfine field of size 27.0 T.", "By Löwdin's projections in the DFT code, Ir's d orbitals hold 6.98 electrons, and dxy + dx²−y² − (dxz + dyz)/2 − dz² is −0.12, with z along the axis of Vzz. These counts move charge from anions to cations, so they compare only between sites with like neighbours, and to about 0.03 electron. A positive imbalance makes Vzz more positive, but uneven p orbitals, which aren't counted, often outweigh it.", "The isomer shift is against Ir metal, from the density at the nucleus by a straight line that is fitted to the measured shifts of 7 sites. So few sites make the known error itself unsure, and five of them are complex ions, which we calculated in salts of our own choice.", "The remaining notes are on the crystal's structure and ground state.", "The magnetic order is undecided, since the lowest states are too close to rank with confidence."]}, "run_times": {"this_property": ["r²SCAN single point with electric field gradients (12 atoms, 1,372 k-points, spin-polarised): 38 s on 16 vCPUs (Intel Xeon).", "r²SCAN single point with electric field gradients on a coarser k-mesh as a check (12 atoms, 640 k-points, spin-polarised): 60 s on 4 vCPUs (Intel Xeon).", "r²SCAN single point (12 atoms, 720 k-points, spin-polarised): 17 s on 16 vCPUs (AMD EPYC).", "Together these used 19 vCPU-minutes."]}}